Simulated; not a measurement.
{"formula": "BaSrAm2O6", "space_group": "P2_1/m", "property": "orbital make-up of the electronic states", "method": {"name": "r²SCAN, with Löwdin's projections of the states", "program": "our DFT code", "known_error": "In our tests on 61 crystals, our DFT code and VASP agreed within 0.05 eV on a centre and 1 point on a share nine times in ten, but another choice of orbitals often changes a share by 10 to 60% of itself, and typically moves a centre by 0.1 eV, or by 0.3 for an early metal's d and 0.7 for a metal's p."}, "notes": ["Our DFT code projects the states on free atoms' orbitals, made orthogonal by Löwdin's method, and our own script averages over energy, so counts and shares are approximate.", "A shell's centre is the mean energy of the middle 80% of its filled states, over all its element's atoms, and its marks are the means around their 10% and 90% points. Its count includes its share of the bonds, so a formally empty shell has one too.", "What a shell has below the lowest energy that is counted, as in the 2s bands of N, O and F, is left out, so its count can be short.", "Energies are from the valence-band top, and states are counted down to −12 eV, or −17 for Ba 5p. A shell may have gaps between its marks, so its centre is a mean and needn't be a level. Weight in a distant band can pull a mark far out, and the centre too.", "In reality the 5f states of Am are much changed by spin–orbit coupling and by correlation, which are left out, so their figures are only a rough guide.", "The shares of the highest filled and the lowest empty state are means over any states that are degenerate with them. Those within 0.3 eV can differ, since a flatter band nearby can outweigh that state.", "The rest of the states lies in shells that aren't named, such as most elements' outer s, or in no orbital, as between the atoms. Most metals' empty p shells aren't projected on, so their neighbours' counts and shares take in part of that weight.", "The empty d shells of Ba and Sr are projected on for the shares, and not for the counts.", "The d shells of Ba, Sr and Am are wide enough to take in part of the neighbours' states, so their weight in the filled states can be too high.", "These states are calculated without spin–orbit coupling, which would split Ba 5p.", "The remaining notes are on the crystal's structure and ground state.", "Rough estimates, from structures that learned potentials relaxed, put some other structures of this formula higher, and DFT didn't calculate them.", "Nearly all the compounds of Am from which the hull is built are copies of like elements' compounds, so a missing competing phase is likelier than usual.", "A partly filled 5f shell has several states in r²SCAN, and a calculation can end in one that is up to 0.1 eV per atom above the lowest, with another gap and another ranking of the magnetic orders. In our tests against measurement, r²SCAN bound trivalent americium too weakly, by about 0.8 eV for each Am atom, and tetravalent by 0.4. So it can make americium divalent where it really isn't.", "r²SCAN puts the filled 5f levels of americium too high and the empty ones too low, so the real gap may be much wider than r²SCAN's, as it was by 1.5 to 2 eV in our tests of three dioxides.", "r²SCAN can choose the wrong magnetic order, or give one to a crystal that really has none."], "caution": "The crystal's structure or ground state is in some doubt; see the notes after the results.", "values": {"filled_shells": {"Ba 5p": {"electrons_per_atom": 5.9, "centre_eV": -11.95, "lower_mark_eV": -12.0, "upper_mark_eV": -10.8}, "Am 6d": {"electrons_per_atom": 1.4, "centre_eV": -3.78, "lower_mark_eV": -4.6, "upper_mark_eV": -2.6}, "Am 5f": {"electrons_per_atom": 5.9, "centre_eV": -1.32, "lower_mark_eV": -3.3, "upper_mark_eV": -0.4}, "O 2p": {"electrons_per_atom": 4.9, "centre_eV": -3.04, "lower_mark_eV": -4.3, "upper_mark_eV": -1.8}}, "shares_within_0.3_eV_of_the_valence_band_top_percent": {"Am 5f": 68, "O 2p": 27, "Am 6d": 1, "the rest": 3}, "shares_within_0.3_eV_of_the_conduction_band_bottom_percent": {"Am 5f": 76, "O 2p": 17, "Am 6d": 2, "Ba 5d": 1, "Sr 4d": 1, "the rest": 4}, "shares_of_the_highest_filled_state_percent": {"Am 5f": 68, "O 2p": 27, "Ba 5d": 1, "the rest": 3}, "shares_of_the_lowest_empty_state_percent": {"Am 5f": 80, "O 2p": 13, "Am 6d": 2, "Ba 5d": 1, "Sr 4d": 1, "the rest": 3}}, "structure": {"cell": {"a": 6.115, "b": 8.557, "c": 6.181, "beta": 89.84}, "sites": [["Ba", "2e", 0.0062, 0.25, 0.5311], ["Sr", "2e", 0.4903, 0.25, 0.0383], ["Am", "2a", 0, 0, 0], ["Am", "2d", 0.5, 0, 0.5], ["O", "2e", 0.5762, 0.25, 0.4559], ["O", "2e", 0.9032, 0.25, 0.9921], ["O", "4f", 0.2218, 0.0385, 0.2917], ["O", "4f", 0.2835, 0.0523, 0.7984]], "relaxed_in": "r²SCAN", "starting_structure": "a guess, made by putting other elements into another crystal's structure, with its cell estimated from like compounds, by learned potentials and a fit to DFT's volumes"}, "ground_state": {"method": "r²SCAN", "program": "our DFT code", "energy_above_hull_meV_per_atom": 14, "magnetic_order": "antiferromagnetic"}, "notes_on_the_results": {"notes": ["The highest energy at which Ba 5p holds most of the states is −11.74 eV, and the next band begins 6.90 eV above that.", "The remaining notes are on the crystal's structure and ground state.", "The ground state's moments on americium are the spins alone, without the orbital moments that spin–orbit coupling brings. The real moments on americium, and their order, may be quite different, or they may vanish."]}, "run_times": {"this_property": ["Our DFT code, r²SCAN single point with density of states, 2 runs (20 atoms, 100 k-points, 567-point k-mesh for the density of states, spin-polarised): 4.3 to 5.0 min each on 16 vCPUs (Intel Xeon).", "Of these, the runs added for the analysis of the shells (methods run: r²SCAN) used 70 vCPU-minutes.", "Of these, the runs added for the analysis of the band edges (methods run: r²SCAN) used 79 vCPU-minutes.", "A calculation may also rest on runs that weren't added for it."]}}